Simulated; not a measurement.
{"fragment": "CH3C(O)CHCHCHCH", "formula": "C6H7O", "face": "Rh(211)", "about": "Part of a network of reactions for the thermal atomic layer deposition of Rh on itself. The slab was cut from the crystal at rev-vdW-DF2's lattice (a = 3.811 Å), and is 8.4 Å thick, with its lowest 50% of atoms held. It has (111) terraces three atoms wide, between (100) steps. In rev-vdW-DF2's tests of this slab with Cl, CO and an adatom, a finer k-mesh than the energies' moved an energy of adsorption by up to 0.02 eV (1.3%), a wider cell (where the site was the same) by 0.006 eV (0.4%), and more held layers by 0.03 eV (1.7%), where the percentages are of those energies' mean size. The clean slab has no moment in rev-vdW-DF2, but r²SCAN+rVV10 has a magnetic state that is 2 meV an atom lower, which isn't used.", "method": "Plane-wave PAW DFT. rev-vdW-DF2 made the structures and vibrations, from starts that learned potentials proposed, and r²SCAN+rVV10, optB88-vdW and RPBE are single points on those structures. optB88-vdW is close kin to rev-vdW-DF2, so their agreement shows little, and RPBE has no dispersion, so it binds large fragments too weakly. A star marks what is adsorbed. Each fragment is alone in its cell on a clean face, where a film that grows is crowded and rough. Energies are electronic, with no zero-point energy unless they say so. The slab is Rh72, with its lowest 36 atoms held, in a cell of 1.07 nm² by 25 Å, with a dipole correction. Its k-mesh is 2×2 shifted for structures and 3×3 for energies, which are extrapolated from a Gaussian smearing of 0.2 eV. Each energy had a search for lower electronic states. rev-vdW-DF2's also tested for a magnet, and the other methods have spin only where it found one. Free molecules and solids were relaxed in rev-vdW-DF2 too, in cells and meshes of their own, and each method has one cutoff for them and the slab. Atoms count as bonded within 1.22 times the sum of their covalent radii plus 0.1 Å, and hollows of different stacking aren't told apart. Wavenumbers are with the slab held still, so by the reduced mass the stretch of a bond to one of its atoms is too low, by up to about half where that atom is much the lighter.", "search": "The learned potential PET-MAD relaxed 112 starts, which were made by docking it at random sites. It then tried 96 changes to the lowest. Another learned potential relaxed 144 more starts. DFT relaxed 5 of the proposed structures.", "known_errors": ["Against 9 binding energies of H, O and small molecules on Ru, Rh and Ir, derived from measurements, the mean absolute error was 0.33 eV (29% of the mean size) in rev-vdW-DF2, 0.49 (43%) in r²SCAN+rVV10, 0.33 (29%) in optB88-vdW and 0.29 (25%) in RPBE. In rev-vdW-DF2, all of them were too strong. RPBE's error is mostly that of NH₃ and two alkanes, which it binds too weakly or not at all. In rev-vdW-DF2, 7 differences between them of over 0.2 eV (0.61 on average) were 25% off, and 100% had the right sign. So rev-vdW-DF2 missed our pass mark (0.2 eV and 25%, with differences under 50% off and 85% right in sign). Trends between faces are barely tested. No measured case had a halogen, a precursor or a large ligand, or was on Mo or a compound.", "A random 75 early fragments were searched again, about three times as hard and from another seed. In rev-vdW-DF2 that found a state over 0.1 eV lower (3% of a mean formation energy) in 6 of them, by at most 0.8 eV. The larger ones among them had had about 50 to 65 starts on PET-MAD, where later ones have 112."], "first_starts_that_became_something_else_on_PET-MAD": {"cyclo[C(CH3)CHCHCHCHO]*": 2, "CH3C(O)CHCHCHC* + H*": 1, "cyclo[CH(C(CH3)(O))CHCHCH]*": 1, "CH3C(O)CHCHCCH* + H*": 1, "others": 3}, "formation_energy_eV": {"reaction": "6 CH4(g) + H2O(g) → CH3C(O)CHCHCHCH* + 9.5 H2(g)", "rev-vdW-DF2": 4.53, "r²SCAN+rVV10": 4.98, "optB88-vdW": 4.54, "RPBE": 7.12, "range": "2.59 eV, 49% of their mean size (0.45 eV without RPBE)", "signs": "agree"}, "in_rev-vdW-DF2": {"bonded": "C to 2 Rh; C to 1 Rh (×4); O to 1 Rh", "bonds_to_the_slab_Å": {"C1–Rh(s)": [2.03, 2.08], "C3–Rh(s)": [2.19], "C5–Rh(s)": [2.21], "C7–Rh(s)": [2.12], "C9–Rh(s)": [2.31], "O14–Rh(s)": [2.03]}, "own_bonds_Å": {"C1–C3": 1.46, "C3–C5": 1.42, "C5–C7": 1.47, "C7–C9": 1.44, "C9–C10": 1.5, "C9–O14": 1.32}, "bader_charge_e": -0.53, "bader_charges_e": {"C1": -0.23, "C3": -0.07, "C5": -0.07, "C7": -0.09, "C9": 0.62, "C10": 0.03, "O14": -1.02}, "work_function_eV": {"clean": 5.15, "with_it": 4.6}, "d_band_centre_of_the_bonded_atoms_when_clean_eV": -1.76, "largest_move_of_a_slab_atom_Å": 0.19, "wavenumbers_cm-1": "88 105 136 170 178 248 271 344 356 378 430 481 528 538 586 621 661 776 802 878 902 928 974 990 1036 1090 1146 1191 1280 1312 1345 1358 1409 1420 1431 2889 2929 2967 2993 3022 3032 3037", "poses_and_their_eV_above_it_on_the_structures_mesh": [["C to 2 Rh; C to 1 Rh (×4); O to 1 Rh", 0.0], ["C to 2 Rh; C to 1 Rh (×4); O to 2 Rh", 0.03], ["C to 2 Rh; C to 1 Rh (×3); O to 2 Rh", 0.04], ["C to 2 Rh; C to 1 Rh (×4); O to 1 Rh", 0.19], ["C to 3 Rh; C to 1 Rh (×4); O to 1 Rh", 0.32]], "structure_Å": "C1 0.00 0.00 0.59; H2 -0.95 -0.05 1.15; C3 1.21 -0.57 1.19; H4 1.16 -1.64 1.45; C5 2.35 0.13 1.64; H6 3.15 -0.47 2.09; C7 2.40 1.57 1.92; H8 1.51 2.05 2.36; C9 3.68 2.20 2.12; C10 3.82 3.52 2.82; H11 4.18 3.35 3.85; H12 4.57 4.14 2.31; H13 2.87 4.07 2.86; O14 4.79 1.52 1.94; Rh(s) -0.05 -0.92 -1.28; Rh(s) 0.28 1.62 -0.61; Rh(s) 2.46 -0.14 -0.55; Rh(s) 2.74 2.46 0.03; Rh(s) 4.92 0.79 0.05"}, "run_times": ["a search for a fragment's poses with the learned potential PET-MAD (86 atoms): 790 s on 16 vCPUs (AMD EPYC).", "relaxations with a learned potential, and not DFT (86 atoms): 43 s on one shared H100.", "rev-vdW-DF2 relaxation of a slab, 6 runs (72 to 86 atoms): 34 to 403 s each on 16 vCPUs (AMD EPYC, Intel Xeon).", "rev-vdW-DF2 single point on a slab, with a search for lower electronic states, 4 runs (72 to 86 atoms): 25 to 735 s each on 16 vCPUs (AMD EPYC, Intel Xeon).", "r²SCAN+rVV10 single point on a slab, with a search for lower electronic states, 2 runs (72 to 86 atoms): 122 to 279 s each on 16 vCPUs (AMD EPYC, Intel Xeon).", "optB88-vdW single point on a slab, with a search for lower electronic states, 2 runs (72 to 86 atoms): 38 to 79 s each on 16 vCPUs (AMD EPYC).", "RPBE single point on a slab, with a search for lower electronic states, 2 runs (72 to 86 atoms): 29 to 61 s each on 16 vCPUs (AMD EPYC, Intel Xeon).", "rev-vdW-DF2 force constants of an adsorbate by finite differences in the DFT code, 3 runs (86 atoms): 913 to 1,683 s each on 16 vCPUs (Intel Xeon)."]}